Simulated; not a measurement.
{"formula": "Ir2CuAl8", "space_group": "Immm", "property": "optical response and colour of a metal", "method": {"name": "r²SCAN", "program": "dft", "known_error": "In our tests on 21 metals, its reflectance near 633 nm missed the measured one by 4 percentage points in the median, but by 19 to 28 in copper, TiN and AuAl₂, and in an earlier test by 38 in VN."}, "notes": ["The spectrum is that of independent particles, without local fields or spin–orbit coupling. The free electrons' damping isn't calculated, but taken as 0.1 eV. The transitions between bands are smeared by 0.1 eV, and their lifetimes, which would smooth peaks and dips, are left out.", "A reflectance is a flat surface's at normal incidence, and the colour is that of its mirror reflection in daylight. They and ε are means over polarisations. The film is free-standing and has that mean ε, and the sunlight is AM1.5G. The sphere is far smaller than the wavelength, and a value for a range is a mean over photon energy. The dip is the lowest clear local minimum from 390 to 750 nm, and its place is only rough.", "The lowest plasmon is taken as the first energy at which ε₁ rises through zero with an ε₂ under 2, or under 5 if that zero is sharp. The strongest peak of energy loss can lie far higher. Over 8 eV ε₁ often grazes zero, so the plasmon can be many eV wide, and another zero could have counted. Its energy hasn't been tested against measurement."], "structure": {"cell": {"a": 4.203, "b": 7.765, "c": 10.073}, "sites": [["Ir", "4i", 0, 0, 0.2805], ["Cu", "2a", 0, 0, 0], ["Al", "4h", 0, 0.1693, 0.5], ["Al", "4j", 0.5, 0, 0.1315], ["Al", "8l", 0, 0.2915, 0.1563]], "relaxed_in": "r²SCAN", "starting_structure": "a calculated one from the Alexandria database"}, "values": {"unscreened_plasma_energy_of_free_electrons_eV": 3.42, "least_unscreened_plasma_energy_over_polarisations_eV": 2.64, "polarisation_of_plasmon_and_onset": "along a", "lowest_plasmon_eV": 18.77, "interband_onset_eV": null, "reflectance_percent": {"450 nm": 59, "550 nm": 54, "633 nm": 56, "650 nm": 55}, "permittivity_at_633_nm": {"ε1": 9.5, "ε2": 27}, "dip_in_reflectance": {"wavelength_nm": 740, "reflectance_percent": 53}, "interband_ε2": {"0.5 eV": 62, "0.75 eV": 39, "1 eV": 36, "1.25 eV": 25, "1.5 eV": 22, "2 eV": 27, "3 eV": 17, "5 eV": 13}, "colour_CIELAB": {"L*": 79, "a*": 3, "b*": -3, "C*": 4}, "sunlight_absorbed_by_an_opaque_piece_percent": 43, "daylight_through_a_10_nm_film_percent": 17, "width_of_hyperbolic_range_eV": 0.0, "absorption_of_a_small_sphere_in_water_um2_per_um3": {"400 to 700 nm": 11, "700 to 1350 nm": 4.4}, "mean_interband_ε2_from_800_to_2500_nm": 35}, "ground_state": {"method": "r²SCAN", "program": "dft", "energy_above_hull_meV_per_atom": 93, "magnetic_order": "none"}, "notes_on_the_results": {"notes": ["The free electrons' plasma energy is 3.42 eV (4.6 along a, 2.6 along b and 2.6 along c). The plasmon is given for light polarised along a, where the crystal conducts best. That polarisation's ε₁ first rises through zero at 1.77 eV, but with an ε₂ of 22 that is too damped to count as a plasmon. The lowest zero that is sharp, or has little loss, is the plasmon at 18.77 eV.", "Up to 8 eV, the mean ε₂ of the transitions between bands has a local peak of 27 at 2.0 eV. For light polarised along a, the ε₂ of the transitions between bands is already over 1 at 0.3 eV, the lowest energy that is looked at, so no onset is given. A clear window, in which it stays under 1 just above the plasmon, is looked for only where the plasmon lies under 5 eV.", "At 633 nm, by axis, ε is −0.91 + 24i along a, 23 + 33i along b and 6.9 + 25i along c. Depending on the polarisation, it reflects 57% along a, 57% along b and 54% along c, a contrast of 3 points.", "The absorption of a small sphere of it in water has no strong, clear peak between 0.5 and 5 eV, but rises to 39 μm² per μm³ by 5 eV. The sphere's plasmon needs ε₁ near −3.5 and a small ε₂.", "From 1.88 eV to 3.33 eV, ε₁ is negative for one polarisation and positive for another, and that is the widest of several such stretches. But to count as hyperbolic it has to be larger in size than ε₂ in both, and no such range is 0.05 eV wide. Within that stretch it comes nearest at 2.66 eV, where ε is −5.4 + 19i along a, −6.9 + 37i along b and 6.3 + 22i along c."]}, "run_times": {"this_property": ["r²SCAN single point with independent-particle optics (11 atoms, 360 k-points, 100 bands, k·p interpolation between the k-points): 2.4 min on 4 vCPUs (Intel Xeon)."]}}